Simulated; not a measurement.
{"formula": "CaAgScS3", "space_group": "P2_1/m", "property": "point defect", "of": {"defect": "Sc vacancy"}, "method": {"name": "HSE06 supercell at one k-point, with the atoms held where r²SCAN left them after a search in PBEsol, and corrected for its size", "program": "VASP 6.6.1, with our DFT code for the band gap and the permittivities, and pydefect 0.10.1 for the correction"}, "notes": ["Charges from +3 to −3 were calculated, in a supercell of 48 atoms whose images lie 10.0 Å apart. There, at one mean-value k-point, away from Γ, VASP relaxed 38 defect structures with PBEsol, and then, with r²SCAN, the best at each charge that the defect held. A relaxation stops, often at its first step in the second functional, once it is predicted to gain under 4 meV more in the first or 8 meV in the second, and that gain is counted. One that runs out of steps may have up to 50 meV left. The size correction (after Kumagai and Oba) uses a static permittivity of 16 to 30 by axis.", "The remaining notes are on the crystal's structure and ground state.", "r²SCAN puts Cu's and Ag's filled d levels too high, so such a compound's gap is typically 0.6 to 1.1 eV too narrow, and can close."], "caution": "Some of these results are doubtful; see the notes after them.", "values": {"host_band_gap_eV": 1.56, "stable_charges": [0, -1, -2, -3], "further_charges_may_be_stable": true, "transition_levels": [{"charges": "0/-1", "above_valence_band_eV": null, "below_conduction_band_eV": null}, {"charges": "-1/-2", "above_valence_band_eV": null, "below_conduction_band_eV": null}, {"charges": "-2/-3", "above_valence_band_eV": null, "below_conduction_band_eV": null}]}, "structure": {"cell": {"a": 7.275, "b": 3.821, "c": 9.247, "beta": 106.5}, "sites": [["Ag", "2e", 0.112, 0.25, 0.0909], ["Ca", "2e", 0.26, 0.25, 0.7899], ["Sc", "2e", 0.6886, 0.25, 0.6536], ["S", "2e", 0.0659, 0.25, 0.3445], ["S", "2e", 0.567, 0.25, 0.3654], ["S", "2e", 0.6905, 0.25, 0.9583]], "relaxed_in": "r²SCAN", "starting_structure": "a calculated one from the Open Quantum Materials Database"}, "ground_state": {"method": "r²SCAN", "program": "our DFT code", "energy_above_hull_meV_per_atom": 80, "magnetic_order": "none"}, "notes_on_the_results": {"notes": ["VASP then ran HSE06 on five of the defect's structures and on the perfect cell, with the atoms held. Those are the states that were stable in r²SCAN or might become so, and the hybrid hasn't tested any other charge. The valence-band top is the perfect cell's highest level, moved by r²SCAN's step from its k-point to the true top, and the gap of 1.6 eV is HSE06's by our DFT code.", "A carrier that is widely spread in r²SCAN isn't shown to be localised in the hybrid. In so small a cell its exchange with itself and the size correction then make its level too deep, so that isn't settled. In our tests such acceptors came out 0.15 to 0.35 eV deeper than measured.", "As the Fermi level rises through the gap, the defect's charge goes from 0 to −1, then −2, then −3. (0/−1) isn't settled: at a charge of 0, its hole might trap itself in so polar a crystal, and no distortion that would trap it was calculated. (−1/−2) isn't settled, and came out 0.08 eV above the valence-band top and 1.47 eV below the conduction-band bottom. (−2/−3) isn't settled, and came out 0.21 eV above the valence-band top and 1.34 eV below the conduction-band bottom. It isn't known whether the defect can turn positive.", "Counting from the valence-band top, the study from r²SCAN's energies, in the same gap, has (0/−1) not settled; (−1/−2) not settled; (−2/−3) not settled. Not all of that study's levels are settled.", "At a charge of −3, its 6 nearest S (at first 2.56 to 2.81 Å away) move by up to 0.5 Å outwards, and its 2 nearest Ag (at first 3.06 Å away) move about 0.8 Å inwards. At a charge of −2, with one unpaired electron and 71% of the atoms' spin on five S and two Ag, its 6 nearest S (at first 2.56 to 2.81 Å away) move by up to 0.5 Å outwards, and its 2 nearest Ag (at first 3.06 Å away) move about 0.8 Å inwards. At a charge of −1, its 6 nearest S (at first 2.56 to 2.81 Å away) move by up to 0.5 Å outwards and 0.6 Å inwards, and its 2 nearest Ag (at first 3.06 Å away) move about 0.8 Å inwards, and two S have formed a bond of 2.10 Å.", "At a charge of −2 the structure wasn't relaxed in the hybrid, and may spread the hole too far in so polar a crystal, so its level may be deeper.", "At a charge of +3 and −1 at least one starting structure didn't settle, or rearranged the whole cell, and is left out. At a charge of −1 or above, the vacancy's holes can bond the anions around it in many ways. So further starting structures brought those anions together, or moved one towards the empty site. The most promising new structures, if any, were also relaxed in r²SCAN, and count where it finds them clearly lower. A still lower one isn't ruled out.", "These further numbers aren't settled. By HSE06's own states, at +1, 0, −1, −2 and −3, (0/−1) lies 0.00 eV inside the valence band."], "on_the_method": {"known_error": "This sort of defect wasn't checked systematically, but donors' levels deeper than 0.1 eV were 0.3 eV from measured ones on average, and anion vacancies' 0.5 eV."}}, "run_times": {"this_property": ["Our DFT code, r²SCAN single point (12 atoms, 36 k-points): 8 s on 4 vCPUs (AMD EPYC).", "Our DFT code, HSE06 single point with band energies (12 atoms, 70 k-points, bands at 2 k-points): 2.1 min on 16 vCPUs (AMD EPYC).", "Our DFT code, r²SCAN single point with band energies (12 atoms, 80 k-points, bands at 4 k-points): 8 s on 4 vCPUs (AMD EPYC).", "Our DFT code, r²SCAN DFPT Γ-point phonons, permittivity and Born charges with their ground state (12 atoms, 96 k-points, further k-points of its own for the field's response): 1.7 min on 16 vCPUs (AMD EPYC).", "pydefect, finite-size charge corrections, 58 runs: 2 to 5 s each on 4 vCPUs (AMD EPYC), summing to 2.6 min.", "Its runs, timed or not, include those on the perfect crystal, and the semilocal search for the defect's structures."]}}